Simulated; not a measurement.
{"formula": "Sc4NCl5", "space_group": "C2/m", "property": "optical response and colour of a metal", "method": {"name": "r²SCAN", "program": "dft", "known_error": "In our tests on 21 metals, its reflectance near 633 nm missed the measured one by 4 percentage points in the median, but by 19 to 28 in copper, TiN and AuAl₂, and in an earlier test by 38 in VN."}, "notes": ["The spectrum is that of independent particles, without local fields or spin–orbit coupling. The free electrons' damping isn't calculated, but taken as 0.1 eV. The transitions between bands are smeared by 0.1 eV, and their lifetimes, which would smooth peaks and dips, are left out.", "A reflectance is a flat surface's at normal incidence, and the colour is that of its mirror reflection in daylight. They and ε are means over polarisations. The film is free-standing and has that mean ε, and the sunlight is AM1.5G. The sphere is far smaller than the wavelength, and a value for a range is a mean over photon energy. The dip is the lowest clear local minimum from 390 to 750 nm, and its place is only rough.", "The lowest plasmon is taken as the first energy at which ε₁ rises through zero with an ε₂ under 2, or under 5 if that zero is sharp. The strongest peak of energy loss can lie far higher."], "caution": "Some of these results are doubtful; see the notes after them.", "values": {"unscreened_plasma_energy_of_free_electrons_eV": 1.65, "least_unscreened_plasma_energy_over_polarisations_eV": 0.23, "polarisation_of_plasmon_and_onset": "in the direction in which the crystal conducts best", "lowest_plasmon_eV": 2.77, "interband_onset_eV": null, "width_of_clear_window_above_plasmon_eV": 0.13, "reflectance_percent": {"450 nm": 34, "550 nm": 44, "633 nm": 33, "650 nm": 32}, "permittivity_at_633_nm": {"ε1": 4.8, "ε2": 8.3}, "dip_in_reflectance": {"wavelength_nm": 650, "reflectance_percent": 32}, "interband_ε2": {"0.5 eV": 0.58, "0.75 eV": 6.3, "1 eV": 10, "1.25 eV": 6.4, "1.5 eV": 8.9, "2 eV": 8.8, "3 eV": 3.3, "5 eV": 0.93}, "colour_CIELAB": {"L*": 71, "a*": -13, "b*": 8, "C*": 16}, "sunlight_absorbed_by_an_opaque_piece_percent": 60, "daylight_through_a_10_nm_film_percent": 49, "width_of_hyperbolic_range_eV": 0.43, "absorption_of_a_small_sphere_in_water_um2_per_um3": {"400 to 700 nm": 31, "700 to 1350 nm": 9.8}, "mean_interband_ε2_from_800_to_2500_nm": 7.1}, "structure": {"cell": {"a": 15.893, "b": 3.446, "c": 7.219, "beta": 103.37}, "sites": [["Sc", "4i", 0.1385, 0, 0.074], ["Sc", "4i", 0.4994, 0, 0.202], ["N", "2a", 0, 0, 0], ["Cl", "2c", 0, 0, 0.5], ["Cl", "4i", 0.3309, 0, 0.1674], ["Cl", "4i", 0.3366, 0, 0.6614]], "relaxed_in": "r²SCAN", "starting_structure": "a calculated one from the Open Quantum Materials Database"}, "ground_state": {"method": "r²SCAN", "program": "dft", "energy_above_hull_meV_per_atom": 25, "magnetic_order": "none"}, "notes_on_the_results": {"notes": ["The free electrons' plasma energy is 1.65 eV (2.8 along b, 0.4 at 5° from c and 0.2 nearly perpendicular to the bc plane). The plasmon is given for light polarised in the direction in which the crystal conducts best. That polarisation's ε₁ first rises through zero at 0.67 eV, but with an ε₂ of 7.4 that is too damped to count as a plasmon. The lowest zero that is sharp, or has little loss, is the plasmon at 2.77 eV.", "Up to 8 eV, the mean ε₂ of the transitions between bands has local peaks of 14 at 0.9 eV and 10 at 2.1 eV. For light polarised in the direction in which the crystal conducts best, the ε₂ of the transitions between bands is already over 1 at 0.3 eV, the lowest energy that is looked at, so no onset is given. But it falls under 1 higher up. Counting only energies below 5 eV, it stays there longest from 3.37 eV, and that stretch ends at 5.01 eV. It stays under 1 from the plasmon up to 2.91 eV, which is a clear window of 0.13 eV.", "At 633 nm, by axis, ε is 0.35 + 4.6i along b, 5.7 + 10i at 33° from a and 8.4 + 10i at 46° from c. Depending on the polarisation, the reflectance runs from 27 to 43%, a contrast of 16 points.", "Between 0.5 and 5 eV, a small sphere of it in water absorbs with its most prominent peak at 2.42 eV, where its cross-section for each volume is 46 μm² per μm³ and ε is −2.4 + 2.1i for the polarisation that absorbs most. The sphere's plasmon needs ε₁ near −3.5 and a small ε₂.", "From 1.03 eV to 1.46 eV the crystal is hyperbolic: ε₁ is negative for one polarisation and positive for another, and in both larger in size than ε₂. The loss matters least at 1.24 eV, where ε is −12 + 6.6i along b and 12 + 4.4i at 31° from c. Its lower end is set by the negative ε₁, and just beyond it ε is −21 + 22i along b. Its upper end is set by the positive ε₁, and just beyond it ε is 9.2 + 11i at 34° from c. The next widest such range is from 0.30 to 0.64 eV.", "Its free electrons move almost only along one direction. Such a metal often opens a gap by a Peierls distortion, which needs a larger cell or less symmetry than the relaxation allows.", "The remaining notes are on the crystal's structure and ground state.", "The ground state's bands, in r²SCAN, touch or overlap only slightly, and that functional can close a real gap."]}, "run_times": {"this_property": ["r²SCAN single point with independent-particle optics (10 atoms, 200 k-points, 100-point k-mesh for the optics, 118 bands, k·p interpolation between the k-points): 3.4 min on 4 vCPUs (Intel Xeon)."]}}